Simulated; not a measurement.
{"step": "Al(C2H5)(Cp)* → Al(C2H5)* + (Cp)*", "abbreviations": {"Cp": "cyclopentadienyl, C5H5"}, "face": "Ni₂Al₃(10-11)", "about": "Part of a network of reactions for the thermal atomic layer deposition of Ni2Al3 on itself. The slab was cut from the crystal at rev-vdW-DF2's lattice (a = 4.023, c = 4.895 Å), and is 8.5 Å thick, with its lowest 56% of atoms held and Al outermost. In rev-vdW-DF2 it had the lowest surface energy of 27 endings of 9 low-index faces that aren't polar, each in its smallest cell, at chemical potentials midway between those of the film's equilibria with its two neighbouring solids. In rev-vdW-DF2's tests of this slab with Cl, CO and an adatom, a finer k-mesh than the energies' moved an energy of adsorption by up to 0.01 eV (0.9%), a wider cell (where the site was the same) by 0.01 eV (0.9%), and more held layers by 0.04 eV (2.9%), where the percentages are of those energies' mean size.", "method": "Plane-wave PAW DFT in our DFT code. rev-vdW-DF2 made the structures and vibrations, from starts that learned potentials proposed, and r²SCAN+rVV10, optB88-vdW and RPBE are single points on those structures. optB88-vdW is close kin to rev-vdW-DF2, so their agreement shows little, and RPBE has no dispersion, so it binds large fragments too weakly. A star marks what is adsorbed. Each fragment is alone in its cell on a clean face, where a film that grows is crowded and rough. Energies are electronic, with no zero-point energy unless they say so. The slab is Al60Ni30, with its lowest 50 atoms held, in a cell of 1.21 nm² by 27.5 Å, with a dipole correction. Its k-mesh is 2×2 shifted for structures and 3×3 for energies, which are extrapolated from a Gaussian smearing of 0.2 eV. Each energy had a search for lower electronic states. rev-vdW-DF2's also tested for a magnet, and the other methods have spin only where it found one. Wavenumbers are with the slab held still, so by the reduced mass the stretch of a bond to one of its atoms is too low, by up to about half where that atom is much the lighter. Reactants and products are each at their lowest found, and apart, from runs that aren't among those timed here. Atoms count as bonded within 1.22 times the sum of their covalent radii plus 0.1 Å, and hollows of different stacking aren't told apart.", "search": "The learned potential PET-MAD began 32 scans, and refined the lowest, which it also tried at 24 other places. Another learned potential climbed from 32 copies of the lowest tops. A second search began from a low pose of Al(C2H5)(Cp)* that DFT had relaxed. DFT tried 5 of the lowest paths, and a lower one may exist. Moves between sites and conformers are taken to be faster than the step. One calculator jumped between all these structures, which is the likely cause of any warning on its trajectory's energy.", "known_errors": ["Against 15 barriers of small molecules on Ru, Rh, Ir and NiAl, derived from measurements (three are those of functionals that match molecular beams, one of them RPBE), the mean absolute error was 0.41 eV (46% of the mean size) in rev-vdW-DF2, 0.50 (55%) in r²SCAN+rVV10, 0.35 (39%) in optB88-vdW and 0.16 (18%) in RPBE. On average rev-vdW-DF2 put the 7 from the gas 0.56 eV (77%) too low, the 5 splittings on the surface 0.29 eV (31%) too low and the 3 recombinations 0.28 eV (22%) too high. In rev-vdW-DF2, 29 differences between them of over 0.2 eV (0.87 on average) were 58% off, and 86% had the right sign. So rev-vdW-DF2 missed our pass mark (0.2 eV and 25%, with differences under 50% off and 85% right in sign). RPBE met it. Trends between faces are barely tested. No measured case had a halogen, a precursor or a large ligand, or was on Mo or a silicide.", "In all 26 whole reactions that were checked against tabulated enthalpies (of metal halides, carbonyls and RuO₄), all four methods put the way from the gaseous precursor to the film too far uphill, by a mean 1.6 to 1.9 eV a molecule (47% to 57% of the mean size). Their spread doesn't show this error, and how it's shared among the steps is unknown.", "A random 162 steps were searched again on PET-MAD alone, about three times as hard and from another seed. In rev-vdW-DF2 its top was over 0.1 eV lower (about 14% of a typical barrier) in 24, and that much higher in 11. Only 10 of the lower ones were converged saddles that lead to the products, and those were at most 0.5 eV lower.", "As a test of the program alone, VASP made r²SCAN+rVV10 single points on the same structures for 1099 steps of smaller fragments without spin. Its barriers differed from our DFT code's by a mean 0.004 eV (0.6% of their mean size), and by at most 0.03."], "outcome": "The top is a saddle that was converged on DFT's forces, with a negative curvature along its mode. DFT relaxations from its two sides gave the structures before and after it. Those could stop at 0.05 eV/Å, so either may be a shelf and no true minimum.", "top_above_the_reactants_eV": {"rev-vdW-DF2": 0.01, "r²SCAN+rVV10": 0.06, "optB88-vdW": 0.0, "RPBE": -0.03, "range": "0.09 eV, of values near zero (0.06 eV without RPBE)"}, "reaction_energy_eV": {"rev-vdW-DF2": -0.61, "r²SCAN+rVV10": -0.59, "optB88-vdW": -0.63, "RPBE": -0.76, "range": "0.17 eV, 26% of their mean size (0.04 eV without RPBE)", "signs": "agree"}, "rates": {"about": "By transition-state theory, at kT/h over the highest in free energy of the top and the two sides, with no tunnelling, diffusion or count of equivalent paths. Where two fragments meet, a constant is per site, and is to be multiplied by both coverages. The adsorbate's atoms vibrate harmonically on a rigid slab, with imaginary modes and those under 50 cm⁻¹ raised to that, which understates the entropy of what is loosely bound.", "°C": [200, 300, 400], "forward": {"rev-vdW-DF2_zero_point_change_to_the_top_eV": -0.01, "rev-vdW-DF2_prefactor_over_the_top_at_300_°C_per_s": "2.8e+12", "log10_rate_constant_per_s": {"rev-vdW-DF2": [12.4, 12.4, 12.5], "r²SCAN+rVV10": [11.8, 11.9, 12.0], "optB88-vdW": [12.5, 12.5, 12.5], "RPBE": [12.8, 12.8, 12.8], "range": [1.0, 0.9, 0.8], "range_without_RPBE": [0.7, 0.6, 0.5]}}, "backward": {"rev-vdW-DF2_zero_point_change_to_the_top_eV": -0.01, "rev-vdW-DF2_prefactor_over_the_top_at_300_°C_per_s": "2.7e+12", "log10_rate_constant_per_s": {"rev-vdW-DF2": [6.0, 7.1, 7.9], "r²SCAN+rVV10": [5.6, 6.8, 7.6], "optB88-vdW": [5.7, 6.9, 7.8], "RPBE": [4.8, 6.1, 7.1], "range": [1.2, 1.0, 0.8], "range_without_RPBE": [0.4, 0.3, 0.3]}}}, "in_rev-vdW-DF2": {"apart": {"Al(C2H5)(Cp)*": "Al to 4 Al; C to 1 Al (×3)", "Al(C2H5)*": "Al to 4 Al", "(Cp)*": "C to 1 Al (×3)"}, "along_the_path": {"before": {"eV_against_the_top_on_the_structures_mesh": -0.01, "parting_Al1–C15_Å": 2.42, "bonded": "Al to 4 Al; C to 1 Al (×3)"}, "top": {"eV_against_the_top_on_the_structures_mesh": 0.0, "parting_Al1–C15_Å": 2.67, "bonded": "Al to 4 Al; C to 1 Al (×3)"}, "after": {"eV_against_the_top_on_the_structures_mesh": -0.03, "parting_Al1–C15_Å": 3.16, "bonded": "Al to 4 Al; C to 1 Al (×3)"}}, "at_the_top": {"bonds_to_the_slab_Å": {"Al1–Al(s)": [2.6, 2.67, 2.67, 2.74], "C13–Al(s)": [2.09], "C15–Al(s)": [2.13], "C17–Al(s)": [2.09]}, "own_bonds_Å": {"Al1–C2": 1.99, "C2–C5": 1.54, "C9–C11": 1.37, "C11–C13": 1.48, "C13–C15": 1.56, "C9–C17": 1.48, "C15–C17": 1.56}, "bader_charge_e": -1.71, "bader_charges_e": {"Al1": 0.85, "C2": -0.64, "C5": 0.03, "C9": -0.12, "C11": -0.12, "C13": -0.54, "C15": -0.61, "C17": -0.54}, "work_function_eV": {"clean": 3.87, "with_it": 3.88}, "largest_move_of_a_slab_atom_Å": 0.37, "wavenumbers_cm-1": "36 44 82 84 116 127 153 185 195 219 220 267 316 323 536 553 586 597 669 721 762 788 828 881 893 898 930 945 979 984 985 1054 1079 1115 1155 1199 1214 1228 1313 1360 1395 1440 1450 1478 2896 2917 2919 2950 2952 2955 2972 2981 3078 3098", "structure_Å": "Al1 0.00 0.00 1.88; C2 0.23 0.33 3.83; H3 0.72 -0.55 4.28; H4 -0.77 0.40 4.30; C5 1.05 1.60 4.12; H6 2.06 1.54 3.68; H7 0.57 2.50 3.71; H8 1.17 1.76 5.21; C9 -1.93 -4.56 2.55; H10 -1.84 -5.61 2.83; C11 -3.10 -3.86 2.55; H12 -4.07 -4.28 2.83; C13 -2.91 -2.46 2.13; H14 -3.43 -1.71 2.76; C15 -1.37 -2.29 2.10; H16 -1.05 -1.76 3.02; C17 -0.78 -3.73 2.13; H18 0.12 -3.83 2.76; Al(s) -1.65 1.06 0.07; Al(s) 1.71 -0.95 0.07; Al(s) 1.05 1.76 0.06; Al(s) -0.97 -1.63 0.11; Al(s) -3.71 -2.35 0.20; Al(s) -0.31 -4.38 0.20"}}, "notes": ["In RPBE the top lies below the reactants or the products, so the barrier is only the rise to the higher of those."], "doubts": ["Some of these results are doubtful; see the notes after them."], "notes_on_the_results": {"doubts": ["Al(C2H5)(Cp)* has a ring that lies on the slab, and holds its Al by only one carbon, so it's well on the way to splitting.", "On a rigid slab the saddle has no imaginary mode, so its lowest one is left out of the rates."]}, "run_times": ["a search for a fragment's poses with the learned potential PET-MAD (108 atoms): 1,273 s on 16 vCPUs (AMD EPYC).", "a search for a step's saddles with the learned potential PET-MAD, 2 runs (108 atoms): 1,611 to 1,652 s each on 16 vCPUs (AMD EPYC, Intel Xeon).", "rev-vdW-DF2 search for a saddle and its ends in our DFT code, with the learned potential PET-MAD choosing the steps, 4 runs (108 atoms): 200 to 3,895 s each on 16 vCPUs (AMD EPYC, Intel Xeon).", "rev-vdW-DF2 relaxation of a slab in our DFT code (90 atoms): 31 s on 16 vCPUs (AMD EPYC).", "rev-vdW-DF2 single point on a slab in our DFT code, with a search for lower electronic states, 3 runs (90 to 108 atoms): 22 to 587 s each on 16 vCPUs (AMD EPYC, Intel Xeon).", "r²SCAN+rVV10 single point on a slab in our DFT code, with a search for lower electronic states, 2 runs (90 to 108 atoms): 209 s each on 16 vCPUs (AMD EPYC, Intel Xeon).", "optB88-vdW single point on a slab in our DFT code, with a search for lower electronic states, 2 runs (90 to 108 atoms): 61 to 123 s each on 16 vCPUs (AMD EPYC, Intel Xeon).", "RPBE single point on a slab in our DFT code, with a search for lower electronic states, 2 runs (90 to 108 atoms): 116 to 205 s each on 16 vCPUs (Intel Xeon).", "searches for saddles and their ends with a learned potential, and not DFT (108 atoms): 26 s on one shared H100.", "rev-vdW-DF2 relaxation of a held top in our DFT code, with the learned potential PET-MAD choosing the steps (108 atoms): 126 s on 16 vCPUs (Intel Xeon).", "rev-vdW-DF2 force constants of an adsorbate by finite differences in our DFT code, 3 runs (108 atoms): 525 to 1,504 s each on 16 vCPUs (AMD EPYC, Intel Xeon)."]}